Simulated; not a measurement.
{"material": "amorphous Mg₀.₆Hf₀.₄O₁.₄ on GaN", "family": "amorphous insulators on GaN and silicon carbide", "design": {"channel": "GaN", "host": "Mg", "guest": "Hf", "share": 0.4, "nitrogen": 0}, "what": "one cell of amorphous Mg₀.₆Hf₀.₄O₁.₄", "formula": "Hf19Mg28O66", "method": "Quenched from the melt with the learned potential PET-MAD, which also gave the vibrations, and relaxed with its cell in r²SCAN (our DFT code). The gap with vibrations is from one snapshot, so its difference from the gap at rest is noisy. A gap is at Γ. It passes over one filled level for every 20 anions, and up to as many empty ones that are spread over fewer than ten atoms. The optical permittivity is from r²SCAN in VASP.", "check_against_measurements": {"summary": "Barriers for holes were compared with 18 photoemission values from three groups, mostly of simple oxides on GaN. A change of insulator within one group's values was 0.63 eV off, against 1.03 eV for predicting no change, but among the metal oxides alone it was hardly better than predicting no change. Barriers for electrons failed the same check (1.6 eV off, no better than no change), and oxynitrides, the interface's own dipole and the other properties are unchecked.", "properties": {"barrier for holes": {"bar": "missed, with an error in a change of 0.63 eV, where 0.5 was allowed and predicting no change gives 1.03", "least_change_taken_as_resolved": "0.65 eV"}}, "failed": {"barrier for electrons": "an error in a change of 1.63 eV, against a bar of 0.50 and 1.60 for predicting no change"}}, "known_limit": "Against 12 measured cases on GaN and SiC, ten of this method's conduction edges were within about 0.8 eV, as often high as low. MgO's was about 3 eV too low, and that of an oxide of Al and Ti 1.5 eV too high. So a change in the barrier for electrons between insulators was no better than predicting none.", "caveats": ["By our own rule, a cell is partly crystallised if its cations' strongest Bragg peak is over half a perfect crystal's. Glassy ones have 0.15 to 0.4 of it, and some lie between.", "The hybrid's gaps of these glasses can miss those of real films by about 2 eV either way. Silica's is 9.9 eV against a measured 8.9 (Afanas'ev and Stesmans, 2000), and MgO's barriers on GaN are 2.3 eV for holes and 0.1 for electrons, against a measured 1.2 and 2.8 (Supardan and colleagues, 2019)."], "quench_ps": 14.7, "partly_crystallised": false, "density_g_cm3": 6.168, "optical_permittivity_zz": 3.442, "gap_ev": {"r2scan": 4.409, "hse06": 5.404, "dielectric_dependent_pbe0": 6.524, "dielectric_dependent_pbe0_with_vibrations": 6.208}, "cations": {"Hf": {"anions_around": 6.105, "median_bond_angstrom": 2.098}, "Mg": {"anions_around": 4.75, "median_bond_angstrom": 2.04}}, "largest_force_left_ev_angstrom": 0.016, "structure_from_learned_potential": {"lattice_angstrom": [[11.147, 0.0, 0.0], [0.0, 11.147, 0.0], [0.0, 0.0, 11.147]], "sites_fractional": [["O", 0.6084, 0.9224, 0.7377], ["O", 0.3138, 0.7938, 0.8571], ["Mg", 0.2971, 0.621, 0.8038], ["Mg", 0.793, 0.8981, 0.7795], ["Hf", 0.7378, 0.1255, 0.5693], ["O", 0.4939, 0.3657, 0.0448], ["O", 0.2754, 0.4384, 0.1887], ["Mg", 0.3086, 0.1502, 0.7628], ["Hf", 0.2214, 0.5138, 0.0333], ["O", 0.9424, 0.5215, 0.6516], ["Hf", 0.9388, 0.4171, 0.0234], ["O", 0.9876, 0.286, 0.7259], ["O", 0.7143, 0.5863, 0.0626], ["Hf", 0.0462, 0.7189, 0.0462], ["Hf", 0.4691, 0.1972, 0.4625], ["Hf", 0.8373, 0.6234, 0.5453], ["Mg", 0.9396, 0.9565, 0.0823], ["O", 0.1635, 0.1129, 0.8655], ["Hf", 0.3203, 0.4138, 0.5934], ["O", 0.6387, 0.3972, 0.8204], ["O", 0.6556, 0.5671, 0.5477], ["O", 0.3059, 0.2285, 0.5464], ["Mg", 0.3472, 0.0722, 0.2578], ["Mg", 0.669, 0.4181, 0.1274], ["O", 0.8406, 0.4032, 0.1632], ["O", 0.4239, 0.7734, 0.6684], ["O", 0.6493, 0.2273, 0.4133], ["Hf", 0.6665, 0.41, 0.4503], ["O", 0.0404, 0.5462, 0.1197], ["O", 0.3569, 0.9994, 0.6845], ["O", 0.0611, 0.8349, 0.7442], ["O", 0.7793, 0.0136, 0.1318], ["Mg", 0.3053, 0.8271, 0.0489], ["O", 0.1867, 0.6577, 0.6766], ["O", 0.2243, 0.6818, 0.0904], ["Mg", 0.9108, 0.3471, 0.3079], ["Mg", 0.6943, 0.836, 0.394], ["O", 0.8049, 0.7053, 0.3769], ["O", 0.1164, 0.3514, 0.0048], ["O", 0.1154, 0.8919, 0.012], ["O", 0.2009, 0.1124, 0.3563], ["O", 0.4926, 0.3735, 0.523], ["Hf", 0.0236, 0.0949, 0.3267], ["Mg", 0.121, 0.2844, 0.8404], ["O", 0.0824, 0.3333, 0.2837], ["O", 0.7405, 0.1573, 0.768], ["O", 0.8638, 0.1794, 0.304], ["Mg", 0.0062, 0.8973, 0.5657], ["Mg", 0.199, 0.8336, 0.3346], ["Mg", 0.259, 0.0358, 0.5131], ["Mg", 0.179, 0.0599, 0.0327], ["O", 0.632, 0.8126, 0.2269], ["Mg", 0.4736, 0.8782, 0.3112], ["O", 0.8716, 0.0095, 0.6232], ["O", 0.023, 0.9236, 0.3762], ["O", 0.7755, 0.3052, 0.5926], ["O", 0.1576, 0.4353, 0.5104], ["Hf", 0.6286, 0.913, 0.0756], ["Hf", 0.8043, 0.3299, 0.7792], ["O", 0.648, 0.238, 0.1462], ["Hf", 0.5086, 0.807, 0.8366], ["O", 0.8494, 0.4589, 0.4341], ["O", 0.4219, 0.0207, 0.4279], ["Mg", 0.5752, 0.0957, 0.789], ["O", 0.5327, 0.0362, 0.1931], ["O", 0.1292, 0.0143, 0.6312], ["O", 0.8644, 0.27, 0.9458], ["O", 0.9239, 0.7134, 0.9164], ["O", 0.2359, 0.8398, 0.5072], ["Mg", 0.4978, 0.9356, 0.5843], ["O", 0.4526, 0.2079, 0.8658], ["Hf", 0.7039, 0.1155, 0.2649], ["Mg", 0.4416, 0.4001, 0.2285], ["Mg", 0.9697, 0.7558, 0.3425], ["Mg", 0.1746, 0.6451, 0.5036], ["O", 0.8932, 0.986, 0.9074], ["O", 0.8173, 0.7154, 0.7116], ["Hf", 0.4891, 0.6447, 0.5655], ["Mg", 0.0536, 0.9719, 0.8493], ["O", 0.3179, 0.8943, 0.2243], ["Hf", 0.4655, 0.3959, 0.8558], ["O", 0.5388, 0.7946, 0.4641], ["Hf", 0.2421, 0.8523, 0.6884], ["O", 0.58, 0.6484, 0.8231], ["O", 0.7106, 0.0059, 0.4211], ["O", 0.4173, 0.2415, 0.2976], ["Hf", 0.4973, 0.1806, 0.0565], ["Mg", 0.7861, 0.1157, 0.9507], ["O", 0.4709, 0.8624, 0.0075], ["Hf", 0.0123, 0.6582, 0.756], ["O", 0.1198, 0.5901, 0.892], ["O", 0.6967, 0.8177, 0.9354], ["Mg", 0.9801, 0.3752, 0.5648], ["O", 0.9257, 0.783, 0.1639], ["O", 0.6114, 0.0684, 0.9643], ["O", 0.3645, 0.5261, 0.9339], ["O", 0.0518, 0.0899, 0.1498], ["Mg", 0.1335, 0.508, 0.2799], ["O", 0.4199, 0.5191, 0.7057], ["O", 0.3137, 0.1506, 0.0976], ["O", 0.3502, 0.5755, 0.4859], ["Mg", 0.0061, 0.1339, 0.6407], ["Mg", 0.7606, 0.6851, 0.2009], ["Hf", 0.7447, 0.6397, 0.8959], ["O", 0.1255, 0.6721, 0.3365], ["O", 0.0138, 0.2115, 0.4842], ["O", 0.5997, 0.4561, 0.2916], ["Mg", 0.1883, 0.2737, 0.1574], ["O", 0.9872, 0.7243, 0.5329], ["O", 0.8622, 0.4911, 0.8757], ["O", 0.2813, 0.3381, 0.7621], ["O", 0.5632, 0.1149, 0.6071], ["Mg", 0.1704, 0.2753, 0.4287]]}, "structure_after_r2scan": {"lattice_angstrom": [[11.169, 0.016, -0.122], [0.016, 11.224, 0.089], [-0.122, 0.089, 11.015]], "sites_fractional": [["O", 0.6076, 0.9255, 0.7403], ["O", 0.3122, 0.7925, 0.8568], ["Mg", 0.292, 0.6208, 0.8055], ["Mg", 0.7884, 0.8957, 0.785], ["Hf", 0.7386, 0.1272, 0.5742], ["O", 0.4895, 0.3615, 0.0479], ["O", 0.278, 0.4397, 0.197], ["Mg", 0.305, 0.1513, 0.761], ["Hf", 0.2221, 0.5163, 0.0385], ["O", 0.9535, 0.5237, 0.6465], ["Hf", 0.9436, 0.4111, 0.0268], ["O", 0.9815, 0.287, 0.7318], ["O", 0.7012, 0.585, 0.0547], ["Hf", 0.0445, 0.7164, 0.0478], ["Hf", 0.4707, 0.1971, 0.4586], ["Hf", 0.839, 0.6221, 0.5433], ["Mg", 0.9357, 0.9491, 0.0893], ["O", 0.1537, 0.1128, 0.8576], ["Hf", 0.3295, 0.4175, 0.5851], ["O", 0.6345, 0.3976, 0.828], ["O", 0.6612, 0.5618, 0.5494], ["O", 0.3093, 0.2307, 0.5403], ["Mg", 0.3494, 0.0675, 0.2557], ["Mg", 0.6687, 0.4145, 0.119], ["O", 0.8399, 0.411, 0.162], ["O", 0.4206, 0.7822, 0.6678], ["O", 0.6519, 0.2275, 0.4137], ["Hf", 0.667, 0.4106, 0.4482], ["O", 0.0432, 0.5441, 0.1192], ["O", 0.3584, 0.0029, 0.6873], ["O", 0.0612, 0.8398, 0.7433], ["O", 0.7773, 0.0067, 0.1394], ["Mg", 0.3022, 0.8282, 0.0473], ["O", 0.1867, 0.6638, 0.6716], ["O", 0.2246, 0.6827, 0.0924], ["Mg", 0.9099, 0.3472, 0.3073], ["Mg", 0.6972, 0.8356, 0.3951], ["O", 0.8033, 0.7008, 0.3735], ["O", 0.1237, 0.3514, 0.0053], ["O", 0.1131, 0.8911, 0.0142], ["O", 0.2021, 0.1188, 0.3495], ["O", 0.4952, 0.3718, 0.5177], ["Hf", 0.024, 0.0992, 0.3225], ["Mg", 0.1235, 0.2894, 0.8392], ["O", 0.0792, 0.3282, 0.2766], ["O", 0.7359, 0.1565, 0.7736], ["O", 0.8633, 0.1809, 0.3035], ["Mg", 0.0016, 0.9045, 0.5639], ["Mg", 0.1924, 0.8386, 0.3293], ["Mg", 0.2623, 0.0384, 0.5077], ["Mg", 0.171, 0.0633, 0.0311], ["O", 0.6257, 0.8062, 0.2294], ["Mg", 0.4702, 0.8693, 0.3186], ["O", 0.8752, 0.0157, 0.6316], ["O", 0.0213, 0.9271, 0.3701], ["O", 0.7753, 0.3074, 0.5976], ["O", 0.178, 0.4466, 0.4825], ["Hf", 0.6262, 0.9091, 0.078], ["Hf", 0.7993, 0.3256, 0.7886], ["O", 0.6538, 0.2342, 0.14], ["Hf", 0.5067, 0.8101, 0.8356], ["O", 0.8493, 0.4558, 0.4329], ["O", 0.4232, 0.0209, 0.427], ["Mg", 0.5706, 0.0956, 0.7902], ["O", 0.5342, 0.034, 0.1952], ["O", 0.132, 0.0154, 0.6196], ["O", 0.8649, 0.2644, 0.9546], ["O", 0.9213, 0.7085, 0.914], ["O", 0.2407, 0.8426, 0.5017], ["Mg", 0.4987, 0.9375, 0.5845], ["O", 0.4494, 0.2061, 0.8672], ["Hf", 0.7044, 0.1137, 0.267], ["Mg", 0.446, 0.4012, 0.2261], ["Mg", 0.9676, 0.7564, 0.3443], ["Mg", 0.1995, 0.6525, 0.498], ["O", 0.8859, 0.9804, 0.9137], ["O", 0.8166, 0.7125, 0.7088], ["Hf", 0.5045, 0.6482, 0.5894], ["Mg", 0.0447, 0.9674, 0.8547], ["O", 0.3174, 0.8933, 0.2245], ["Hf", 0.4599, 0.3925, 0.8595], ["O", 0.5489, 0.7954, 0.4752], ["Hf", 0.2415, 0.8574, 0.686], ["O", 0.5855, 0.6581, 0.7904], ["O", 0.7143, 0.0049, 0.4264], ["O", 0.426, 0.2372, 0.2858], ["Hf", 0.496, 0.1768, 0.0602], ["Mg", 0.7834, 0.1121, 0.9605], ["O", 0.4676, 0.8655, 0.007], ["Hf", 0.0148, 0.6634, 0.7497], ["O", 0.1219, 0.5925, 0.8894], ["O", 0.6905, 0.8102, 0.9373], ["Mg", 0.956, 0.3689, 0.5685], ["O", 0.9237, 0.7779, 0.1628], ["O", 0.6086, 0.0652, 0.9671], ["O", 0.3638, 0.5248, 0.9376], ["O", 0.0434, 0.086, 0.1461], ["Mg", 0.1379, 0.5045, 0.2946], ["O", 0.4191, 0.5167, 0.7116], ["O", 0.3108, 0.1466, 0.0938], ["O", 0.3699, 0.5844, 0.4937], ["Mg", 0.0139, 0.1363, 0.6476], ["Mg", 0.7498, 0.6733, 0.2012], ["Hf", 0.7439, 0.6367, 0.889], ["O", 0.1244, 0.6753, 0.3365], ["O", 0.0137, 0.2175, 0.4879], ["O", 0.6046, 0.4567, 0.2855], ["Mg", 0.2007, 0.2757, 0.1628], ["O", 0.9781, 0.7351, 0.5349], ["O", 0.8598, 0.4854, 0.8798], ["O", 0.2806, 0.3372, 0.7559], ["O", 0.5638, 0.1165, 0.606], ["Mg", 0.1672, 0.278, 0.4302]]}, "run_times": ["r²SCAN and HSE06 on the channel's crystal in our DFT code (4 atoms): 11 s on 16 vCPUs (Intel Xeon).", "melt, quench and vibrations of the glass with PET-MAD, 6 runs (113 atoms): 3,678 to 3,972 s each on 4 vCPUs (AMD EPYC).", "r²SCAN relaxation of the glass in our DFT code, 6 runs (113 atoms): 161 to 482 s each on 16 vCPUs (AMD EPYC, Intel Xeon).", "levels of the glass in our DFT code, once with HSE06 and twice with dielectric-dependent PBE0, 6 runs (113 atoms): 420 to 601 s each on 16 vCPUs (AMD EPYC).", "melt and quench of the insulator on the channel with PET-MAD, 10 runs (297 atoms): 685 to 2,329 s each on 16 vCPUs (AMD EPYC, Intel Xeon).", "r²SCAN relaxation of the stack in our DFT code, 10 runs (387 atoms): 509 to 1,130 s each on 16 vCPUs (Intel Xeon)."]}